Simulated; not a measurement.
{"formula": "CsCaP3O9", "space_group": "Pnma", "property": "electric field gradients and quadrupole couplings", "method": {"name": "r²SCAN", "program": "dft", "known_error": "In our tests on 74 crystals, 83 quadrupole couplings of various elements lay typically 10% from the measured ones, and within 25% four times in five, though small ones can be far off."}, "notes": ["The gradients are for atoms at rest. Vzz is the tensor's principal value of largest size. A coupling is the size of eQVzz/h, for the isotope's tabulated quadrupole moment Q (Stone, IAEA, INDC(NDS)-0833, 2021). A site's number counts its element's sites in the structure's order.", "The remaining notes are on the crystal's structure and ground state.", "The gap in r²SCAN is typically 20 to 30% too narrow, by our tests."], "caution": "Some of these results are doubtful; see the notes after them.", "structure": {"cell": {"a": 9.978, "b": 7.581, "c": 12.726}, "sites": [["Cs", "4c", 0.1075, 0.25, 0.0861], ["Ca", "4c", 0.4874, 0.25, 0.7231], ["P", "4c", 0.2133, 0.25, 0.5423], ["P", "8d", 0.2498, 0.0526, 0.3517], ["O", "4c", 0.1122, 0.25, 0.6267], ["O", "4c", 0.2886, 0.25, 0.3146], ["O", "4c", 0.3593, 0.25, 0.5675], ["O", "8d", 0.1218, 0.0443, 0.8659], ["O", "8d", 0.1463, 0.5184, 0.2795], ["O", "8d", 0.1817, 0.0861, 0.4646]], "relaxed_in": "r²SCAN", "starting_structure": "a measured one from the Crystallography Open Database"}, "values": {"sites": {"Cs": {"Vzz_1e21_V_per_m2": -5.66, "asymmetry": 0.91, "isotope": "133Cs", "quadrupole_coupling_size_MHz": 0.469, "highest_NQR_line_MHz": 0.092}, "Ca": {"Vzz_1e21_V_per_m2": -0.37, "asymmetry": 0.12, "isotope": "43Ca", "quadrupole_coupling_size_MHz": 0.362, "highest_NQR_line_MHz": 0.077}, "P1": {"Vzz_1e21_V_per_m2": -7.92, "asymmetry": 0.68}, "P2": {"Vzz_1e21_V_per_m2": -7.69, "asymmetry": 0.82}, "O1": {"Vzz_1e21_V_per_m2": 8.19, "asymmetry": 0.21, "Vzz_axis": "towards a neighbouring P", "isotope": "17O", "quadrupole_coupling_size_MHz": 5.07, "highest_NQR_line_MHz": 1.51}, "O2": {"Vzz_1e21_V_per_m2": 13.4, "asymmetry": 0.44, "Vzz_axis": "along b", "isotope": "17O", "quadrupole_coupling_size_MHz": 8.27, "highest_NQR_line_MHz": 2.4}, "O3": {"Vzz_1e21_V_per_m2": 7.95, "asymmetry": 0.02, "Vzz_axis": "towards a neighbouring P", "isotope": "17O", "quadrupole_coupling_size_MHz": 4.92, "highest_NQR_line_MHz": 1.48}, "O4": {"Vzz_1e21_V_per_m2": 8.12, "asymmetry": 0.13, "Vzz_axis": "towards a neighbouring P", "isotope": "17O", "quadrupole_coupling_size_MHz": 5.02, "highest_NQR_line_MHz": 1.5}, "O5": {"Vzz_1e21_V_per_m2": 8.13, "asymmetry": 0.22, "Vzz_axis": "towards a neighbouring P", "isotope": "17O", "quadrupole_coupling_size_MHz": 5.03, "highest_NQR_line_MHz": 1.5}, "O6": {"Vzz_1e21_V_per_m2": 12.7, "asymmetry": 0.58, "Vzz_axis": "at 27° to its shortest bond (to P)", "isotope": "17O", "quadrupole_coupling_size_MHz": 7.88, "highest_NQR_line_MHz": 2.23}}}, "ground_state": {"method": "r²SCAN", "program": "dft", "energy_above_hull_meV_per_atom": 0, "magnetic_order": "none"}, "notes_on_the_results": {"notes": ["By Löwdin's projections, O1's p orbital along the axis of Vzz holds 1.56 electrons, and the two across it 1.77 each on average; O2's p orbital along the axis of Vzz holds 1.48 electrons, and the two across it 1.81 each on average; O6's p orbital along the axis of Vzz holds 1.48 electrons, and the two across it 1.80 each on average. These counts move charge from anions to cations, so they compare only between sites with like neighbours, and to about 0.03 electron. In our tests such counts followed large changes of a gradient, but not always those of about 10%.", "Where the asymmetry is near 1, Vzz's sign and axis say little."]}, "run_times": {"this_property": ["r²SCAN single point with electric field gradients (56 atoms, 54 k-points): 27 s on 16 vCPUs (AMD EPYC).", "r²SCAN single point (56 atoms, 54 k-points): 46 s on 16 vCPUs (AMD EPYC).", "Together these used 19 vCPU-minutes."]}}